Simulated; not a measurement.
{"formula": "Na2(NH3)H2", "space_group": "Cm", "property": "band gap", "method": {"name": "HSE06, without phonons or spin–orbit coupling, but for the values that name the coupling", "program": "dft", "known_error": "In our tests on crystals other than halides to which it gave 4 to 6 eV, HSE06 missed 14 measured band gaps by 0.4 eV on average, nearly always too narrow, and 28 edges of absorption by as much, either way."}, "notes": ["HSE06's band edges were sought on its k-mesh, at points where the ground state's bands lie at or near their edges, and where its own levels pointed to a narrower gap. So a place that symmetry doesn't fix is usually taken from those bands, and is only rough.", "Coordinates of k are in the reciprocal axes of the conventional cell."], "structure": {"cell": {"a": 11.152, "b": 3.788, "c": 4.486, "beta": 91.47}, "sites": [["Na", "2a", 0, 0, 0], ["Na", "2a", 0.3768, 0, 0.4882], ["N", "2a", 0.6589, 0, 0.8814], ["H", "2a", 0.3507, 0, 0.9897], ["H", "2a", 0.6323, 0, 0.6624], ["H", "2a", 0.982, 0, 0.4942], ["H", "4b", 0.2169, 0.2907, 0.9122]], "relaxed_in": "r²SCAN+rVV10", "starting_structure": "a calculated one from the Alexandria database"}, "values": {"band_gap_eV": 4.25, "gap_type": "indirect", "valence_top_at": "Γ", "conduction_bottom_at": "near k = (0.92, 0, −0.24)", "least_direct_gap_eV": 4.83, "least_direct_gap_at": "near k = (0.7, 0, −0.15)", "band_gap_with_spin_orbit_eV": 4.25}, "ground_state": {"method": "r²SCAN+rVV10", "program": "dft", "energy_above_hull_meV_per_atom": 60, "band_gap_eV": 3.54, "magnetic_order": "none"}, "notes_on_the_results": {"notes": ["Spin–orbit coupling doesn't change the gap in r²SCAN on this structure, and so is taken not to change HSE06's.", "The remaining notes are on the crystal's structure and ground state.", "The crystal's relaxation began in space group P1 with 8 atoms in the primitive cell, and ended within 0.03 Å of the higher symmetry of space group Cm."]}, "run_times": {"this_property": ["HSE06 single point with band energies (8 atoms, 60 k-points, bands at 6 k-points): 8 s on 16 vCPUs (AMD EPYC).", "r²SCAN single point (8 atoms, 96 k-points): 12 s on 4 vCPUs (Intel Xeon).", "r²SCAN single point (8 atoms, 450 k-points): 7 s on 16 vCPUs (Intel Xeon).", "r²SCAN single point with band energies (8 atoms, 96 k-points, bands at 320 k-points): 7 s on 16 vCPUs (Intel Xeon).", "r²SCAN single point with band energies, 2 runs (8 atoms, 96 k-points): 8 s (bands at 30 k-points) and 14 s (bands at 52 k-points) on 4 vCPUs (Intel Xeon).", "r²SCAN+SOC single point with band energies (8 atoms, 96 k-points, with a search for the band edges over many further k-points): 8 s on 16 vCPUs (Intel Xeon).", "Together these used 10 vCPU-minutes.", "Of these, the runs added for a study of the band edges with spin–orbit coupling (methods run: r²SCAN, r²SCAN+SOC) used 8.1 vCPU-minutes.", "A calculation may also rest on runs that weren't added for it."]}}